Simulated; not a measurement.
{"material": "amorphous SiO₂/largely crystalline HfO₂ with an oxide layer of 75% Lu and 25% Be", "family": "dipole layers between amorphous silica and largely crystalline hafnia", "design": {"dopant": "Lu", "codopant": "Be", "share": 25}, "added_cations_1e14_per_cm2": {"Be": 1.81, "Lu": 5.44}, "method": "Learned potentials made this structure. NEP89 quenched the two films, and PET-MAD relaxed them, and then, with every mass set to 25 u, melted the middle of the stack at 5000 K, held it at 3200 K for 4.5 ps, cooled it to 1400 K in 9 ps and then to 100 K, and relaxed it. r²SCAN at 500 eV (PAW, Γ point, dipole correction) then relaxed it for up to 12 steps, towards 0.12 eV/Å. Atoms tagged 0 stayed where the potentials put them, and those tagged 2 moved as one body. The undoped stacks' and crystalline oxides' values were calculated beforehand in the DFT code, with the same PAW files. A threshold shift is the vacuum step of a blank, which is the same stack with a layer of HfO₂, less this stack's.", "check_against_measurements": "This method missed its check: for six elements, differences between mean shifts were 0.32 V off, where 0.25 was allowed and predicting no change gives 0.44. That supports a large change's direction, and not its size. The other quantities are unchecked. No measured shift was compared for Be. No measured shift was compared for Lu.", "limits": "There is no silicon channel, gate metal or fixed charge, and the layer was put at the interface by hand. The potentials have no explicit long-range electrostatics. PET-MAD's energies favour large dipoles more than r²SCAN's do, so it probably exaggerates differences between layers. The slab's free faces can set its gap. The melt's height is fixed by an assumed volume for each oxide, which the added thickness mostly repeats.", "note": "This is one small glass. Its step scatters from glass to glass by 0.6 to 1.2 V, depending on the layer, so only the mean of many is a prediction. A state's shares are as the DFT code divides it among the atoms, and another division would give other shares.", "zero_of_the_shifts": "The blank only adds HfO₂ to HfO₂, which should shift nothing, yet its vacuum step lies 0.26 ± 0.05 V from that of the stack with no layer, for an unknown cause. So the zero of these shifts is unsure by about that much, and those from the blank were mostly more negative than the measured ones. This layer's mean shift is negative from the blank and positive from the stack with no layer, so the calculation doesn't show which way it moves a threshold.", "threshold_shift_of_all_cells_V": {"mean": -0.246, "standard_error": 0.077, "cells": 128, "mean_from_the_stack_with_no_layer": 0.019}, "r2SCAN": {"vacuum_step_hafnia_less_silica_eV": 0.326, "slab_gap_eV": 3.719, "highest_filled_state_shares": {"O": 0.95, "Si": 0.0, "Hf": 0.05, "Lu": 0.0, "Be": 0.0}, "lowest_empty_state_shares": {"O": 0.67, "Si": 0.15, "Hf": 0.08, "Lu": 0.08, "Be": 0.02}, "threshold_shift_V": -1.741, "largest_force_left_eV_per_angstrom": 0.106, "dopants": {"Be": {"effective_coordination_number": 2.59, "oxygen_bond_angstrom": 1.523, "share_of_its_oxygens_on_Si": 0.6, "share_of_its_oxygens_on_Hf": 0.4}, "Lu": {"effective_coordination_number": 4.91, "oxygen_bond_angstrom": 2.175, "share_of_its_oxygens_on_Si": 0.55, "share_of_its_oxygens_on_Hf": 0.59}}, "Si_O_Si_bridges": 38, "oxygens_on_one_Si": 20, "O_O_bonds": 0}, "structure_from_the_learned_potentials": {"cell_angstrom": [10.5, 10.5, 29.0], "elements": "O O O O O Si Si O Si Si Si O Si Si O O O Si O Si Si O O Si Si Si O O O O O Si O O O O O O O O Si O O O Si O O O O O O O O Si O O O Si Si O Si Si Si O Si O Si O O O O O Hf O O O Hf O Hf O O O O O O O Hf O O O Hf Hf O O O O Hf O O O O O O Hf Hf O Hf O Hf O O Hf O O Hf Hf O O Hf O Hf O Hf O Hf O Hf O O Hf O Hf O O Hf O O O O O O O Hf Hf Lu Lu O O Be O O O O Be Lu Lu O Lu O O Lu O O", "tags": "1010110000001111001011010011000100110011101000010101110010110100101101102112222212121122122122212121111111122221112221122112111222121212212112111111111111111111111", "positions_angstrom": [[9.449, 7.413, 9.855], [6.463, 9.793, 5.388], [7.209, 4.624, 13.587], [7.145, 3.904, 5.769], [3.914, 8.314, 10.427], [9.282, 0.863, 9.12], [5.062, 9.721, 6.226], [4.737, 3.018, 6.312], [2.286, 0.317, 6.306], [1.471, 7.931, 7.575], [6.609, 5.971, 8.662], [3.157, 4.156, 8.042], [0.231, 2.666, 14.616], [6.316, 3.216, 13.469], [1.365, 8.278, 9.251], [0.027, 1.128, 14.232], [5.326, 6.929, 8.287], [5.747, 4.28, 6.504], [8.205, 9.298, 12.494], [3.699, 2.698, 7.502], [10.487, 8.614, 10.157], [0.819, 3.61, 13.349], [3.79, 0.089, 5.67], [4.656, 6.239, 16.602], [8.681, 3.822, 6.337], [6.807, 9.943, 8.656], [9.904, 10.054, 9.827], [5.268, 9.922, 12.087], [4.597, 8.189, 6.117], [6.177, 4.528, 8.055], [0.676, 4.201, 8.681], [3.424, 1.484, 9.873], [8.748, 3.639, 7.957], [8.982, 10.395, 5.449], [7.098, 2.055, 12.724], [7.11, 6.048, 10.213], [1.889, 9.407, 7.018], [8.011, 6.479, 7.941], [9.71, 2.227, 9.882], [7.653, 0.758, 9.117], [2.156, 4.145, 9.345], [4.516, 2.015, 8.721], [8.988, 6.685, 12.255], [9.978, 0.842, 7.665], [9.97, 1.032, 6.05], [5.452, 10.163, 7.766], [8.366, 7.775, 5.626], [2.271, 2.643, 10.018], [2.732, 6.909, 7.323], [0.236, 8.586, 11.76], [0.962, 0.732, 5.442], [9.301, 3.458, 14.942], [3.976, 1.579, 11.412], [9.401, 8.314, 12.72], [9.45, 2.54, 5.69], [2.49, 1.681, 7.18], [1.764, 5.11, 19.237], [7.912, 9.303, 5.967], [5.341, 8.556, 11.087], [6.451, 9.035, 9.95], [9.066, 6.73, 6.681], [8.673, 6.234, 10.659], [4.341, 6.862, 6.977], [4.889, 5.607, 6.072], [4.005, 0.4, 12.546], [9.337, 5.275, 5.999], [9.738, 3.714, 9.239], [6.377, 10.367, 15.444], [0.046, 7.358, 7.011], [2.426, 5.086, 10.599], [9.33, 4.77, 10.431], [7.828, 9.237, 7.601], [9.642, 9.395, 22.072], [5.265, 7.594, 17.358], [2.984, 7.661, 18.609], [0.255, 0.645, 21.792], [6.974, 7.644, 23.163], [5.822, 2.395, 23.602], [4.383, 2.393, 22.082], [3.014, 9.386, 23.544], [7.475, 0.646, 18.067], [0.57, 5.895, 23.608], [6.146, 2.87, 15.128], [5.823, 5.898, 23.602], [10.332, 0.992, 17.7], [4.584, 2.487, 19.986], [6.974, 4.145, 23.168], [3.013, 5.889, 23.556], [1.301, 8.756, 16.082], [0.256, 4.143, 21.795], [9.639, 2.395, 22.074], [1.449, 6.91, 19.59], [2.977, 0.643, 21.597], [5.503, 4.143, 21.786], [3.014, 2.385, 23.561], [8.796, 6.019, 15.536], [9.641, 5.895, 22.071], [3.926, 2.137, 17.43], [0.57, 2.392, 23.612], [8.499, 8.417, 17.023], [5.833, 5.749, 15.575], [3.139, 5.651, 13.563], [2.79, 0.068, 9.58], [1.652, 1.578, 17.344], [8.175, 4.49, 19.534], [4.642, 1.114, 13.839], [9.081, 0.774, 19.164], [5.504, 7.641, 21.776], [4.385, 5.891, 22.081], [2.98, 7.631, 21.596], [8.261, 2.398, 23.54], [5.211, 7.517, 19.447], [2.149, 2.351, 19.1], [2.847, 0.293, 15.743], [1.722, 7.64, 23.181], [1.721, 4.14, 23.188], [8.23, 4.145, 21.583], [6.791, 8.744, 19.162], [4.758, 1.174, 15.896], [8.23, 0.649, 21.583], [6.971, 0.645, 23.165], [6.954, 6.106, 19.421], [6.818, 9.503, 17.28], [8.261, 9.395, 23.532], [7.554, 4.418, 15.79], [4.185, 5.016, 17.51], [3.817, 0.75, 19.289], [2.978, 4.132, 21.604], [0.571, 9.392, 23.609], [4.387, 9.391, 22.074], [9.613, 5.811, 19.951], [1.723, 0.641, 23.183], [9.6, 9.463, 19.947], [0.258, 7.645, 21.787], [3.451, 4.041, 19.156], [5.823, 9.395, 23.595], [8.262, 5.899, 23.535], [9.186, 2.614, 19.914], [8.232, 7.643, 21.58], [4.416, 9.406, 20.003], [4.336, 5.784, 20.036], [5.501, 0.645, 21.78], [3.054, 8.94, 17.054], [10.162, 7.499, 16.183], [8.609, 7.681, 19.267], [6.904, 0.142, 13.39], [0.88, 6.18, 15.016], [0.17, 7.302, 18.135], [2.404, 6.228, 14.786], [4.937, 3.844, 12.823], [10.006, 8.404, 14.204], [7.799, 3.993, 17.652], [4.763, 10.217, 17.47], [2.838, 9.11, 9.834], [9.88, 5.245, 13.838], [1.24, 9.986, 14.297], [3.433, 6.996, 15.772], [5.287, 5.916, 13.445], [2.289, 10.307, 18.328], [1.279, 2.834, 15.833], [2.771, 3.968, 12.354], [5.759, 7.414, 12.117], [2.653, 10.131, 12.778]]}, "structure_after_r2SCAN": {"cell_angstrom": [10.5, 10.5, 29.0], "elements": "O O O O O Si Si O Si Si Si O Si Si O O O Si O Si Si O O Si Si Si O O O O O Si O O O O O O O O Si O O O Si O O O O O O O O Si O O O Si Si O Si Si Si O Si O Si O O O O O Hf O O O Hf O Hf O O O O O O O Hf O O O Hf Hf O O O O Hf O O O O O O Hf Hf O Hf O Hf O O Hf O O Hf Hf O O Hf O Hf O Hf O Hf O Hf O O Hf O Hf O O Hf O O O O O O O Hf Hf Lu Lu O O Be O O O O Be Lu Lu O Lu O O Lu O O", "tags": "1010110000001111001011010011000100110011101000010101110010110100101101102112222212121122122122212121111111122221112221122112111222121212212112111111111111111111111", "positions_angstrom": [[9.45, 7.404, 9.827], [6.463, 9.793, 5.388], [7.511, 4.542, 13.445], [7.145, 3.904, 5.769], [3.966, 8.202, 10.448], [9.297, 0.849, 9.133], [5.062, 9.721, 6.226], [4.737, 3.018, 6.312], [2.286, 0.317, 6.306], [1.471, 7.931, 7.575], [6.609, 5.971, 8.662], [3.157, 4.156, 8.042], [0.473, 2.538, 14.547], [6.605, 3.149, 13.32], [1.384, 8.253, 9.238], [0.254, 1.007, 14.141], [5.326, 6.929, 8.287], [5.747, 4.28, 6.504], [8.351, 9.248, 12.371], [3.699, 2.698, 7.502], [10.503, 8.588, 10.135], [1.054, 3.474, 13.276], [3.79, 0.089, 5.67], [4.891, 6.08, 16.504], [8.681, 3.822, 6.337], [6.807, 9.943, 8.656], [9.944, 10.04, 9.817], [5.358, 9.99, 11.907], [4.597, 8.189, 6.117], [6.177, 4.528, 8.055], [0.676, 4.201, 8.681], [3.416, 1.439, 9.838], [8.748, 3.639, 7.957], [8.982, 10.395, 5.449], [7.305, 1.979, 12.506], [7.117, 6.029, 10.212], [1.889, 9.407, 7.018], [8.011, 6.479, 7.941], [9.717, 2.219, 9.882], [7.665, 0.745, 9.124], [2.152, 4.066, 9.338], [4.516, 2.015, 8.721], [9.061, 6.658, 12.231], [9.978, 0.842, 7.665], [9.97, 1.032, 6.05], [5.452, 10.163, 7.766], [8.366, 7.775, 5.626], [2.189, 2.506, 9.853], [2.732, 6.909, 7.323], [0.35, 8.51, 11.708], [0.962, 0.732, 5.442], [9.543, 3.319, 14.85], [3.921, 1.639, 11.393], [9.524, 8.26, 12.688], [9.45, 2.54, 5.69], [2.49, 1.681, 7.18], [2.111, 5.036, 19.22], [7.912, 9.303, 5.967], [5.397, 8.532, 11.065], [6.487, 8.962, 9.892], [9.066, 6.73, 6.681], [8.685, 6.229, 10.656], [4.341, 6.862, 6.977], [4.889, 5.607, 6.072], [4.101, 0.402, 12.472], [9.337, 5.275, 5.999], [9.74, 3.704, 9.239], [6.614, 10.24, 15.301], [0.046, 7.358, 7.011], [2.515, 4.933, 10.613], [9.339, 4.765, 10.421], [7.828, 9.237, 7.601], [10.07, 9.256, 21.948], [5.519, 7.42, 17.254], [3.229, 7.564, 18.522], [0.682, 0.506, 21.669], [7.401, 7.505, 23.039], [6.25, 2.256, 23.478], [4.81, 2.254, 21.959], [3.442, 9.247, 23.421], [7.806, 0.518, 17.946], [0.997, 5.756, 23.484], [6.465, 2.735, 14.957], [6.25, 5.759, 23.478], [10.643, 0.825, 17.622], [4.933, 2.339, 19.857], [7.402, 4.006, 23.044], [3.44, 5.75, 23.432], [1.56, 8.587, 15.993], [0.683, 4.004, 21.672], [10.067, 2.256, 21.951], [1.689, 6.816, 19.491], [3.404, 0.504, 21.473], [5.93, 4.004, 21.662], [3.441, 2.246, 23.437], [9.046, 5.865, 15.421], [10.068, 5.756, 21.947], [4.2, 1.984, 17.311], [0.998, 2.253, 23.488], [8.77, 8.283, 16.877], [6.075, 5.58, 15.483], [3.417, 5.532, 13.486], [2.914, -0.031, 9.576], [1.946, 1.466, 17.297], [8.57, 4.357, 19.427], [4.783, 1.093, 13.742], [9.392, 0.62, 19.091], [5.931, 7.502, 21.653], [4.813, 5.752, 21.958], [3.407, 7.492, 21.473], [8.689, 2.26, 23.416], [5.548, 7.386, 19.331], [2.452, 2.258, 19.031], [3.099, 0.126, 15.634], [2.15, 7.501, 23.058], [2.148, 4.001, 23.064], [8.658, 4.006, 21.459], [7.116, 8.609, 19.012], [4.984, 1.016, 15.8], [8.657, 0.51, 21.459], [7.398, 0.506, 23.042], [7.346, 5.964, 19.303], [7.122, 9.403, 17.154], [8.689, 9.256, 23.409], [7.824, 4.259, 15.713], [4.399, 4.859, 17.397], [4.123, 0.601, 19.218], [3.405, 3.994, 21.48], [0.999, 9.254, 23.485], [4.814, 9.252, 21.95], [10.006, 5.691, 19.836], [2.15, 0.502, 23.06], [9.993, 9.302, 19.819], [0.686, 7.506, 21.664], [3.764, 3.928, 19.116], [6.25, 9.256, 23.472], [8.69, 5.76, 23.411], [9.576, 2.468, 19.786], [8.66, 7.504, 21.456], [4.77, 9.269, 19.88], [4.747, 5.633, 19.906], [5.928, 0.506, 21.657], [3.323, 8.791, 16.961], [10.408, 7.343, 16.063], [8.94, 7.548, 19.132], [7.05, 0.096, 13.26], [1.104, 6.101, 14.78], [0.435, 7.111, 17.974], [2.638, 6.137, 14.663], [5.218, 3.78, 12.705], [10.136, 8.361, 14.155], [8.134, 3.846, 17.548], [5.059, 10.056, 17.342], [2.888, 9.022, 9.891], [10.06, 5.098, 13.691], [1.452, 9.858, 14.259], [3.676, 6.851, 15.672], [5.545, 5.832, 13.373], [2.601, 10.2, 18.231], [1.527, 2.694, 15.757], [3.014, 3.838, 12.352], [5.892, 7.482, 12.154], [2.796, 10.048, 12.674]]}, "run_times": ["melt and quench of 2 cells with the learned potential PET-MAD, 64 runs (163 atoms): 2,660 to 5,688 s each on 4 vCPUs (AMD EPYC, Intel Xeon).", "r²SCAN relaxation, 128 runs (163 atoms): 134 to 571 s each on 16 vCPUs (AMD EPYC, Intel Xeon).", "HSE06 single point, 4 runs (163 atoms): 427 to 854 s each on 16 vCPUs (AMD EPYC, Intel Xeon)."]}